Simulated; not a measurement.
{"title": "A matched pair for the selective deposition of HfO₂: Hf(MeCp)₂Me(OMe), with BuPO₃H₂ as the inhibitor, on Cu(111) and on HfO₂", "precursor": "Hf(MeCp)₂Me(OMe) [methoxo(methyl)bis(methylcyclopentadienyl)hafnium]", "inhibitor": "BuPO₃H₂ [butylphosphonic acid]", "co-reactant": "H₂O [water]", "series": ["Selective deposition: each precursor, after BuPO₃H₂ [butylphosphonic acid], on two surfaces. The first is bare Cu(111), and the second is amorphous HfO₂ with 6.7 OH per nm²", "Selective deposition: Hf(MeCp)₂Me(OMe) [methoxo(methyl)bis(methylcyclopentadienyl)hafnium], after each inhibitor, on two surfaces. The first is bare Cu(111), and the second is amorphous HfO₂ with 6.7 OH per nm²"], "method": "Plane-wave PAW DFT, on periodic slabs. Learned potentials quenched any glass and proposed the poses and paths, and r²SCAN+rVV10 refined the lowest, so it gives the structures, bond lengths and charges. The other functionals' energies are single points on those structures, with hybrids only where the slab has a gap. A lower pose or path may exist, and only a few sorts of first reaction were searched. On a layer those were up to three sorts at what is left of the surface, and one attack on the inhibitor.", "known_errors": "Such calculations failed our test of whether they predict a measured selectivity. A kinetic rule, which we fixed beforehand, turned their energies into a call of growth on one surface, on the other, or with no selectivity. It was right for 22 of 50 published cases (44%), where always saying “no selectivity” is right for 25. Of the 25 selective cases it got 6 and had 3 backwards, and it called 9 of the other 25 selective. Where all the functionals agreed it was right for 19 of 38. On 24 further cases it got 11, as does that same guess. This tests the slabs, the energies and that rule together, and says nothing of any one energy's accuracy. The simpler comparisons of rates that are given here weren't tested themselves, and neither they nor the methods' agreement should be read as a forecast of whether or where a film grows. Each surface is one small, ideal patch, which is taken to stay as it is. A rate is that of the most reactive site that was found, however scarce, so a face with few such sites can seem as reactive as one with many. Steps, grain boundaries, dirt, later reactions, the precursor's decomposition in the gas and the growth of nuclei are left out, so a ratio of first steps' rates isn't a film's selectivity. This method's transition states missed our check against measurements: r²SCAN+rVV10 put 18 of 19, mostly of small molecules on silicon and metals, lower against the gas than experiments do, and was off by 0.38 eV on average (76% of their mean size, or 3.7 decades in a rate at 250 °C), and rev-vdW-DF2 by 0.30 eV (59%). A second check judged r²SCAN+rVV10's mean errors by pass marks that we fixed beforehand. Its measurements are mostly of small molecules, and its desorptions mostly of weakly bound ones, near 200 K. The 55 free-energy barriers to desorption from metals were 22% off, mostly too high, which passes, but is no better than guessing one value for all (rev-vdW-DF2 was 30% off, mostly too low, and misses). Without Au and Ag r²SCAN+rVV10's error is 32%, which would miss. The 31 on bare oxides and graphite were 18% off, which passes (rev-vdW-DF2 was 29% off, and misses). The 20 prefactors of desorption were 1.5 decades off, mostly too high, which only just passes, but is no better than guessing one value for all. The 16 free-energy barriers to a first reaction on metals were 26% off, mostly too low, which misses (rev-vdW-DF2 was 26% off, mostly too low, and misses). The 14 free-energy barriers to a layer's decomposition on metals were 51% off, mostly too high, which misses, and is no better than guessing one value for all (rev-vdW-DF2 was 50% off, and misses). The worst was four times too high, in a perfect layer that left its fragments no free site, and 3 more layers gave no value. The 10 chances that a precursor reacts at a collision were 4.2 decades off, too high in 8, which misses, and is no better than guessing one value for all (rev-vdW-DF2 was 4.0 decades off, too high in 8, and misses). About half of those references are our estimates from the dose that saturates a face, whereas the calculation is for its best site. The 12 chances that H₂ or CH₄ reacts at a collision with a metal were 1.6 decades off, too high in 12, which passes (rev-vdW-DF2 was 1.0 decades off, too high in 10, and passes). The 43 full layers' densities were 27% off, which misses. On metals the outcome was right for 42 of 43 molecules that react on heating, and 18 of 27 that leave whole, which misses. Another 5 of its slowest cases hadn't ended. No rate was checked for a precursor of Mo, Ru or Hf, on a native oxide, or for any precursor on a layer.", "definitions": "Energies are electronic ones, in eV, with no zero-point term. A binding energy, a top and a reaction energy count from the surface and the molecule apart, and are negative where they lie lower. A reaction's top is its highest saddle, or what stands in for one, and its products may lie higher still. Its barrier is that top above the whole molecule's bound state, as it's given. No barrier was searched between that state and the gas or a path's start, so the desorption barrier is taken as the binding's size. A reaction's values are those of the site where its path was followed, and its product may lie lower at another. A table of the fastest reaction's rates takes each method's own fastest at each temperature. But on a layer each reaction's way in from the gas was followed too, and gives the top where it's the harder step. A layer's loss counts from the intact layer, with any co-reactant apart. It's that of one of the better-held molecules, so a weaker one may go sooner, and the last ones later. A method that has no value for it is given r²SCAN+rVV10's in the fates. Those and the uptakes are a freshly dosed layer's, before any co-reactant. A star marks what is bound to the surface, and ·H a molecule or ligand that has taken up a hydrogen.", "rates": {"about": "Rates are by transition-state theory, from each named method's energies on r²SCAN+rVV10's structures, with a value for each temperature. The spread is the range of the methods' logarithms. rev-vdW-DF2 and optB88-vdW are close kin, so their agreement shows little. Gases are ideal, with their translation, rigid rotation, symmetry number and spin. Calculated vibrations are r²SCAN+rVV10's harmonic ones, of the whole molecule and of the surface's light atoms that it engages. A small imaginary one counts as real, and any under 50 cm⁻¹ is raised to that. Estimated vibrations come from a rule of ours, which turns a gas's rigid motions into soft vibrations and is fitted to calculated ones, so their prefactors are only typical ones. On 919 calculated states, most of them outside that fit, it misses the free energy's thermal part by 12% on average (about 13-fold in a rate at 280 °C), and by far more with bulky ligands, so it's shifted to match a like calculated state where there is one. For a bulky precursor that is bonded or reacting on an insulator's layer, that shift instead comes from fits of ours to how tightly its structure is held, made on about 4,000 calculated states. With each face left out in turn, they miss those states' thermal part by 5% on average (about threefold in a rate at 250 °C). They're less sure in the most crowded states, and at a top that is no saddle. On a conductor's layer the same fits are used, and are less sure, since they were made on insulators. They're corrected there by half of their mean miss on the clean face, for that precursor or else for others. Every site is taken to cover 0.2 nm², to match the calculated one, to ignore its neighbours and to trap each molecule that strikes it while it's empty. Desorption follows from that by detailed balance. “At once” marks a constant over kT/h, about 10¹³ s⁻¹, where this theory fails and no spread is given. A reaction's rate is how fast an unreacted site is converted for good, if that were its only reaction. A product can fall back until its by-product leaves, or until a further step uses it up, which is assumed to take a second. Only the time that a site spends unreacted is counted, so a rate can exceed that step's. A reaction with no barrier, whose product lies below the bound molecule, is taken straight from the gas, with no wait as that molecule, so its rate is an upper limit. A layer's group that leaves as a molecule counts as lost only once it's in the gas. An H atom that splits off an arriving molecule on a metal is assumed not to return. The rate includes the wait for a molecule, so it can't exceed the collisions, and methods that all reach that limit may still differ on the barrier. Tunnelling, other conformers and a weakly bound molecule's free gliding are left out, so the spread isn't the whole error. These are single steps on an ideal face, and not rates of growth.", "celsius": [150, 250, 350], "pressures_Pa": {"precursor": 10, "inhibitor": 100, "co-reactant": 100}}, "surfaces": {"Cu(111)": {"is": "bare Cu(111)", "work_function_eV": {"r²SCAN+rVV10": 4.94}}, "HfO₂": {"is": "amorphous HfO₂ with 6.7 OH per nm²", "note": "This is one patch of 1.2 nm² of one glass, whose sites differ from each other and from other patches'.", "slab's_band_edges_from_the_vacuum_eV": {"r²SCAN+rVV10": {"highest_filled": -5.69, "lowest_empty": -1.4}, "HSE06-D3(BJ)": {"highest_filled": -6.39, "lowest_empty": -1.07}}}}, "precursor_on_the_clean_surfaces": {"Cu(111)": {"cell": "1.48 nm², 108 atoms before the gas, 3×3 k-points and 540 eV", "whole_molecule": {"held_by": "no bond or hydrogen bond, going by distances", "shortest_distances_Å": {"its H to the face's Cu": 1.98}, "bader_charge_of_the_bound_molecule_e": 0.03, "binding_energy_eV": {"r²SCAN+rVV10": -1.19, "rev-vdW-DF2": -0.87, "optB88-vdW": -1.08, "spread": "0.32 eV (27%)"}, "vibrations": "calculated", "desorption": {"log10_prefactor_per_second_at_250_C": 18.1, "log10_rate_constant_per_second": {"r²SCAN+rVV10": [4.6, 7.2, 9.0], "rev-vdW-DF2": [8.3, 10.2, 11.5], "optB88-vdW": [5.9, 8.3, 9.8], "spread": [3.7, 3.0, 2.5]}}}, "fastest_reaction_by_r²SCAN+rVV10_at_250_C": {"equation": "Hf(MeCp)₂Me(OMe) → C₁₄H₁₉HfO* + H*, by C–H scission", "doubts": ["Some of these results are doubtful; see the notes after them."], "sort": "scission of one of its C–H bonds", "lengths_at_its_top_Å": {"C–H, parting": 1.7}, "bader_charge_of_the_gas's_atoms_at_its_end_e": -0.62, "reaction_energy_eV": {"r²SCAN+rVV10": -1.23, "rev-vdW-DF2": -0.53, "optB88-vdW": -0.6, "spread": "0.70 eV (57%)"}, "vibrations": "calculated", "log10_prefactor_per_second_at_250_C": 10.9, "notes_on_the_results": {"doubts": ["By r²SCAN+rVV10 at 250 °C its H could return within a second, so its rate holds only if that H is carried off.", "Its reaction energy is that of a lower form of the product, to which no way was calculated."]}}, "other_reactions": [{"equation": "Hf(MeCp)₂Me(OMe) → Hf(MeCp)₂(OMe)* + Me*", "doubts": ["Some of these results are doubtful; see the notes after them."], "notes_on_the_results": {"doubts": ["Its top is a constrained structure, and no saddle.", "At 250 °C its product mostly falls back."]}}]}}, "inhibitor_on_the_clean_surfaces": {"Cu(111)": {"cell": "1.48 nm², 108 atoms before the gas, 3×3 k-points and 540 eV", "whole_molecule": {"held_by": "1 bond between its O and the face's Cu", "shortest_distances_Å": {"its O to the face's Cu": 2.03}, "bader_charge_of_the_bound_molecule_e": -0.06, "binding_energy_eV": {"r²SCAN+rVV10": -1.35, "rev-vdW-DF2": -1.03, "optB88-vdW": -1.18, "spread": "0.32 eV (24%)"}, "vibrations": "calculated", "desorption": {"log10_prefactor_per_second_at_250_C": 18.6, "log10_rate_constant_per_second": {"r²SCAN+rVV10": [3.2, 6.1, 8.1], "rev-vdW-DF2": [7.0, 9.2, 10.7], "optB88-vdW": [5.2, 7.8, 9.5], "spread": [3.8, 3.1, 2.6]}}}, "fastest_reaction_by_r²SCAN+rVV10_at_250_C": {"equation": "BuPO₃H₂ → O₂P(OH)Bu* + H*, by O–H scission", "doubts": ["Some of these results are doubtful; see the notes after them."], "sort": "scission of its O–H bond", "lengths_at_its_top_Å": {"O–H, parting": 1.41}, "bader_charge_of_the_gas's_atoms_at_its_end_e": -0.98, "vibrations": "calculated", "log10_prefactor_per_second_at_250_C": 13.1, "notes_on_the_results": {"doubts": ["By r²SCAN+rVV10 at 250 °C its H could return within a second, so its rate holds only if that H is carried off.", "Its reaction energy is that of a lower form of the product, to which no way was calculated."]}}, "other_reactions": [{"equation": "BuPO₃H₂ → C₄H₁₀O₃P* + H*, by C–H scission", "doubts": ["Some of these results are doubtful; see the notes after them."], "notes_on_the_results": {"doubts": ["Its reaction energy is that of a lower form of the product, to which no way was calculated."]}}]}, "HfO₂": {"cell": "1.19 nm², 105 atoms before the gas, 1×1 k-points and 540 eV", "whole_molecule": {"held_by": "1 bond between its O and the face's Hf and 2 hydrogen bonds between its H and the face's O", "shortest_distances_Å": {"its O to the face's Hf": 2.17, "its H to the face's O": 1.44}, "its_most_stretched_bond": "O–H, by 10%", "bader_charge_of_the_bound_molecule_e": -0.06, "binding_energy_eV": {"r²SCAN+rVV10": -2.2, "rev-vdW-DF2": -1.91, "optB88-vdW": -2.15, "HSE06-D3(BJ)": -2.32, "ωB97M-V": -2.15, "spread": "0.41 eV (19%)"}, "vibrations": "calculated", "desorption": {"log10_prefactor_per_second_at_250_C": 20.8, "log10_rate_constant_per_second": {"r²SCAN+rVV10": [-5.4, -0.3, 3.0], "rev-vdW-DF2": [-1.9, 2.5, 5.4], "optB88-vdW": [-4.8, 0.1, 3.4], "HSE06-D3(BJ)": [-6.8, -1.5, 2.1], "ωB97M-V": [-4.7, 0.2, 3.5], "spread": [4.9, 4.0, 3.3]}}}, "fastest_reaction_by_r²SCAN+rVV10_at_250_C": {"equation": "OH* + BuPO₃H₂ → O₂P(OH)Bu* + H₂O", "doubts": ["Some of these results are doubtful; see the notes after them."], "sort": "condensation of its O–H with the face's O–H group", "lengths_at_its_top_Å": {"O–H, parting": 1.61, "H–O, forming": 0.99, "Hf–O, forming": 2.83}, "vibrations": "calculated and estimated", "log10_prefactor_per_second_at_250_C": 12.7, "notes_on_the_results": {"doubts": ["Another proposed path, which might be lower, came to nothing in DFT.", "One of its bonds parts where no saddle was located, so its saddle is that of another stage."]}}, "other_reactions": [{"equation": "BuPO₃H₂ → PC₄H₁₀O₃* + H*", "notes_on_the_results": {"doubts": ["No barrier was found."]}}, {"equation": "BuPO₃H₂ → O₂P(OH)Bu* + H*, by O–H scission", "doubts": ["Some of these results are doubtful; see the notes after them."], "notes_on_the_results": {"doubts": ["At 250 °C its product mostly falls back.", "Another proposed path, which might be lower, came to nothing in DFT."]}}]}}, "inhibitor_layers": {"Cu(111)": {"form": "a layer of PC₄H₁₀O₃ from BuPO₃H₂, held by O–Cu bonds (BuPO₃H₂ → PC₄H₁₀O₃* + ½ H₂)", "molecules_in_the_cell": 8, "molecules_per_nm2": 5.4, "height_Å": 8.6, "bonds_to_the_face": {"O–Cu": {"for_each_molecule": 2.2, "mean_Å": 2.08}}, "share_of_the_face_hidden_from_above": 1.0, "widest_opening_from_above_Å": 0.0, "widest_opening_with_one_missing_Å": 1.6, "energy_of_adding_the_first_eV": {"r²SCAN+rVV10": -1.5, "rev-vdW-DF2": -1.01, "optB88-vdW": -1.19, "spread": "0.49 eV (33%)"}, "loss_by_heat": {"equation": "C₄H₁₀O₃P* → C₄H₁₀O₂P* + O*", "doubts": ["An acid's layer on a metal may also decompose by C–H scission, which wasn't searched, and so may go far sooner than this.", "Some of these results are doubtful; see the notes after them."], "reaction_energy_eV": {"r²SCAN+rVV10": 2.04, "rev-vdW-DF2": 2.04, "optB88-vdW": 2.11, "spread": "0.07 eV (3%)"}, "vibrations": "calculated and estimated", "notes_on_the_results": {"doubts": ["By r²SCAN+rVV10 at 250 °C its product mostly falls back, so its rate of crossing is an upper limit on its decomposing by this path.", "In C₄H₁₀O₃P* → C₄H₁₀O₂P* + O* nothing was followed to the gas. Its products lie where the path ended, which may be far above their lowest places. So the molecule may decompose nearly as fast as it crosses that top.", "At the top of C₄H₁₀O₃P* → C₄H₉* + HO₃P* one of the face's Cu atoms is pulled 2.8 Å out of it. The top's energy includes that, so it isn't the reaction's on a flat face."]}}, "loss_by_H₂O": {"equation": "C₄H₁₀O₃P* + H₂O → BuPO₃H₂ + OH*", "doubts": ["Some of these results are doubtful; see the notes after them."], "note": "In r²SCAN+rVV10 its top is crossed far faster than this, and the rate is set by the escape of what leaves.", "reaction_energy_with_the_by_product_adsorbed_eV": {"r²SCAN+rVV10": 0.1, "rev-vdW-DF2": 0.28, "optB88-vdW": 0.27, "spread": "0.18 eV (180%)"}, "reaction_energy_with_the_by_product_in_the_gas_eV": {"r²SCAN+rVV10": 1.71, "rev-vdW-DF2": 1.5, "optB88-vdW": 1.9, "spread": "0.40 eV (23%)"}, "vibrations": "calculated", "notes_on_the_results": {"doubts": ["This is of H₂O's binding. The face has rearranged under the bound molecule, in that 2 of its Cu–O bonds parted. The binding includes that, and no barrier to it was searched for.", "The layer is crowded, in that its weakest molecule gains 0.6 eV less than a lone one in r²SCAN+rVV10. Any one molecule's loss can relieve that, so a fast loss may only thin the layer."]}}}, "HfO₂": {"form": "a layer of PC₄H₁₀O₃ from BuPO₃H₂, held by O–Hf bonds, in place of some of the face's OH (BuPO₃H₂ + OH* → PC₄H₁₀O₃* + H₂O)", "doubts": ["Some of these results are doubtful; see the notes after them."], "molecules_in_the_cell": 4, "molecules_per_nm2": 3.3, "height_Å": 5.4, "bonds_to_the_face": {"O–Hf": {"for_each_molecule": 2.0, "mean_Å": 2.19}}, "hydrogen_bonds": {"the face's O–H to its O": {"for_each_molecule": 0.5, "mean_Å": 2.08}, "its O–H to the face's O": {"for_each_molecule": 0.5, "mean_Å": 1.73}}, "share_of_the_face_hidden_from_above": 0.93, "widest_opening_from_above_Å": 1.6, "widest_opening_with_one_missing_Å": 3.3, "face's_protons_left_in_the_cell": {"O–H": 4}, "energy_of_adding_the_first_eV": {"r²SCAN+rVV10": -2.15, "rev-vdW-DF2": -1.81, "optB88-vdW": -2.03, "HSE06-D3(BJ)": -2.25}, "loss_by_heat": {"equation": "C₄H₁₀O₃P* + H* → BuPO₃H₂", "doubts": ["Some of these results are doubtful; see the notes after them."], "note": "In r²SCAN+rVV10 its top is crossed far faster than this, and the rate is set by the escape of what leaves.", "reaction_energy_with_the_by_product_in_the_gas_eV": {"r²SCAN+rVV10": 4.0, "rev-vdW-DF2": 3.52, "optB88-vdW": 3.91, "HSE06-D3(BJ)": 4.0, "ωB97M-V": 4.18, "spread": "0.66 eV (16%)"}, "vibrations": "calculated and estimated", "notes_on_the_results": {"doubts": ["Its top has no imaginary vibration among the atoms that were moved, so it's very flat, or needs more of the face to move.", "The layer is crowded, in that its weakest molecule gains up to 0.8 eV less than a lone one in r²SCAN+rVV10. Any one molecule's loss can relieve that, so a fast loss may only thin the layer."]}}, "loss_by_H₂O": {"equation": "C₄H₁₀O₃P* + H₂O → BuPO₃H₂ + OH*", "doubts": ["Some of these results are doubtful; see the notes after them."], "note": "In r²SCAN+rVV10 its top is crossed far faster than this, and the rate is set by the escape of what leaves.", "reaction_energy_with_the_by_product_adsorbed_eV": {"rev-vdW-DF2": 0.0, "optB88-vdW": -0.08, "HSE06-D3(BJ)": 0.04, "ωB97M-V": -0.06}, "reaction_energy_with_the_by_product_in_the_gas_eV": {"r²SCAN+rVV10": 2.16, "rev-vdW-DF2": 1.96, "optB88-vdW": 2.25, "HSE06-D3(BJ)": 2.34, "ωB97M-V": 2.32, "spread": "0.38 eV (18%)"}, "vibrations": "calculated", "notes_on_the_results": {"doubts": ["Its saddle is very loose, or another motion's.", "This is of H₂O's binding. The face has rearranged under the bound molecule, in that 1 of its Hf–O bonds parted. The binding includes that, and no barrier to it was searched for.", "The layer is crowded, in that its weakest molecule gains up to 0.8 eV less than a lone one in r²SCAN+rVV10. Any one molecule's loss can relieve that, so a fast loss may only thin the layer."]}}, "notes_on_the_results": {"doubts": ["A proton moved as the first molecule relaxed, so that its energy is that of PC₄H₉O₃, and not quite its equation's.", "Its first molecule's energy is -2.15 eV in r²SCAN+rVV10, where the separate calculation of its reactions on the clean face gave -1.65, at another site or in another pose or cell."]}}}, "precursor_on_a_full_layer": {"Cu(111)": {"cell": "1.48 nm², with 252 atoms in the slab and its layer, 2×2 k-points and a cutoff of 540 eV", "not_searched": ["The clean face's reaction Hf(MeCp)₂Me(OMe) → C₁₄H₁₉HfO* + H*, by C–H scission wasn't searched here."], "whole_molecule": {"held_by": "no bond or hydrogen bond, going by distances", "shortest_distances_Å": {"its H to an inhibitor's H": 2.26}, "height_of_its_Hf_above_the_undisturbed_layer's_highest_heavy_atom_Å": 4.1, "bader_charge_of_the_bound_molecule_e": 0.0, "binding_energy_eV": {"r²SCAN+rVV10": -0.56, "rev-vdW-DF2": -0.5, "optB88-vdW": -0.77, "spread": "0.27 eV (48%)"}, "vibrations": "estimated", "desorption": {"log10_rate_constant_per_second": {"r²SCAN+rVV10": ["at once", "at once", "at once"], "rev-vdW-DF2": ["at once", "at once", "at once"], "optB88-vdW": [10.9, 12.4, "at once"]}}}}}, "precursor_on_a_layer_with_one_molecule_missing": {"Cu(111)": {"cell": "1.48 nm², with 234 atoms in the slab and its layer, 2×2 k-points and a cutoff of 540 eV", "not_searched": ["The clean face's reaction Hf(MeCp)₂Me(OMe) → C₁₄H₁₉HfO* + H*, by C–H scission wasn't searched here.", "The products of scission of its Hf–Me bond didn't keep their bonds as DFT relaxed them."], "whole_molecule": {"held_by": "no bond or hydrogen bond, going by distances", "shortest_distances_Å": {"its Hf to an inhibitor's H": 3.19}, "height_of_its_Hf_above_the_undisturbed_layer's_highest_heavy_atom_Å": 3.5, "bader_charge_of_the_bound_molecule_e": 0.01, "binding_energy_eV": {"r²SCAN+rVV10": -0.61, "rev-vdW-DF2": -0.53, "optB88-vdW": -0.82, "spread": "0.29 eV (48%)"}, "vibrations": "estimated", "desorption": {"log10_rate_constant_per_second": {"r²SCAN+rVV10": [12.8, "at once", "at once"], "rev-vdW-DF2": ["at once", "at once", "at once"], "optB88-vdW": [10.3, 12.0, 13.0]}}}, "fastest_reaction_by_r²SCAN+rVV10_at_250_C": {"equation": "[C₄H₉O₃P]H* + Hf(MeCp)₂Me(OMe) → [C₄H₉O₃P]Hf(MeCp)₂(OMe)* + CH₄, where the inhibitor's group is in square brackets", "doubts": ["Some of these results are doubtful; see the notes after them."], "sort": "an attack at the inhibitor's own O–H", "lengths_at_its_top_Å": {"O–H, parting": 1.29, "Hf–C, parting": 2.45, "H–C, forming": 1.3, "Hf–O, forming": 3.57}, "reaction_energy_with_the_by_product_in_the_gas_eV": {"r²SCAN+rVV10": 0.45, "rev-vdW-DF2": 0.95, "optB88-vdW": 0.47, "spread": "0.50 eV (111%)"}, "desorption_barrier_of_the_by_product_eV": "The products lie under 0.1 eV higher apart than where the path ended, which may be a strained state.", "vibrations": "estimated", "log10_prefactor_per_second_at_250_C": 10.4, "notes_on_the_results": {"doubts": ["The search met a form of the layer that lies 0.76 eV below the one that it was given, and its energies count from that.", "Other bonds changed too, or an inhibitor was pushed up, and the energies include that."]}}, "notes_on_the_results": {"doubts": ["The search met a form of the layer that lies 0.76 eV below the one that it was given, and its energies count from that."]}}, "HfO₂": {"cell": "1.19 nm², with 153 atoms in the slab and its layer, 1×1 k-points and a cutoff of 540 eV", "not_searched": ["The clean face's reaction Hf(MeCp)₂Me(OMe) → Hf(MeCp)₂(OMe)* + Me* wasn't searched here."], "whole_molecule": {"held_by": "no bond or hydrogen bond, going by distances", "shortest_distances_Å": {"its C to an inhibitor's H": 2.13}, "height_of_its_Hf_above_the_undisturbed_layer's_highest_heavy_atom_Å": -0.2, "bader_charge_of_the_bound_molecule_e": 0.04, "binding_energy_eV": {"r²SCAN+rVV10": -1.16, "rev-vdW-DF2": -1.04, "optB88-vdW": -1.4, "HSE06-D3(BJ)": -1.28, "ωB97M-V": -1.24, "spread": "0.36 eV (31%)"}, "vibrations": "estimated", "desorption": {"log10_prefactor_per_second_at_250_C": 18.8, "log10_rate_constant_per_second": {"r²SCAN+rVV10": [5.0, 7.7, 9.4], "rev-vdW-DF2": [6.4, 8.8, 10.4], "optB88-vdW": [2.1, 5.3, 7.4], "HSE06-D3(BJ)": [3.5, 6.5, 8.4], "ωB97M-V": [3.9, 6.8, 8.7], "spread": [4.3, 3.5, 3.0]}}}, "other_reactions": [{"equation": "[C₄H₉O₃P]H* + Hf(MeCp)₂Me(OMe) → [C₄H₉O₃P]Hf(MeCp)₂(OMe)* + CH₄, where the inhibitor's group is in square brackets", "doubts": ["Some of these results are doubtful; see the notes after them."], "r²SCAN+rVV10": {"reaction_energy_with_the_by_product_in_the_gas_eV": -2.09}, "notes_on_the_results": {"doubts": ["Its saddle wasn't followed down to the reactants and the products."]}}]}}, "comparison": {"about": "These are calculated steps on ideal slabs, and no forecast of whether or where a film grows, even where the methods agree. A rule that we built on such steps called 22 of 50 published cases of selective deposition rightly (44%), where always saying “no selectivity” gets 25. What follows comes from the same states as the rates above. The precursor's uptake is how often an empty site gains it for at least a second. Where the bound molecule stays that long, every collision is assumed to count, less any that a calculated saddle before that state turns back. Otherwise it's the collisions times the chance of its likeliest reaction that leaves its central atom there. It has a range where a product can fall back or carry that atom off, or where the whole molecule, if it ignored its neighbours, would fill most sites but leaves within a second, as the further step that uses that state up takes a second or no time. Where r²SCAN+rVV10 has a by-product leave within that second, its calculated exit is the further step, and gives no range. By our own criterion the inhibitor stays where a lone molecule takes the layer's form within 100 s at 100 Pa, and then can't return to the gas within a second. A form that loses an H to a metal, or an acidic one to a bare metallic nitride's N or a metal's adsorbed O (whose hop to the metal is assumed), stays instead unless it's over 0.2 eV uphill in free energy, with that H adsorbed or gone as H₂ at 0.1 Pa, and always where we lack the H's energy. The layer is then taken to be complete, unless heat removes one of its molecules, or takes one over the top of a scission on a metal (other than a β hydrogen's), within a second, which may only thin it, and the precursor then has no rate. Nor has it where a form that wouldn't last crosses such a top, or loses one of two fragments other than H, sooner than it returns to the gas. Otherwise, where no form stays the surface is taken to be clean, though a few molecules may still break there, and where only another form does, whose layer wasn't calculated, the precursor has no rate. A layer is full by our own cut-off on what a further molecule gains, and a missing molecule's site is as it was before the inhibitor came. Further bonds, cross-links and reactions of a molecule's leftover ligands are left out, and only a few sorts of loss were searched. A form that has given off a by-product is assumed not to return, though on a hydroxylated oxide it might, by taking a neighbouring OH's proton.", "the_inhibitor's_fate": {"Cu(111)": {"note": "These leave out a possible way of decomposing, which wasn't searched.", "r²SCAN+rVV10": ["stays", "stays", "stays"], "rev-vdW-DF2": ["stays but may not fill its layer", "stays but may not fill its layer", "stays but may not fill its layer"], "optB88-vdW": ["stays", "stays", "stays but may not fill its layer"]}, "HfO₂": {"r²SCAN+rVV10": ["stays", "stays", "stays"], "rev-vdW-DF2": ["stays", "stays", "stays"], "optB88-vdW": ["stays", "stays", "stays"], "HSE06-D3(BJ)": ["stays", "stays", "stays"], "ωB97M-V": ["stays", "stays", "stays"]}}, "log10_of_the_precursor's_uptake_on_Cu(111)_over_that_on_HfO₂": {"without the inhibitor": {"r²SCAN+rVV10": ["-5.3 to 1.2", "-3.3 to 1.7", "-2.9 to 1.4"], "rev-vdW-DF2": ["-7.8 to 0.4", "-6.5 to 0.2", "-5.3 to 0.3"], "optB88-vdW": ["-10.3 to -1.0", "-9.7 to -0.9", "-6.5 to -0.9"], "spread": [5.0, 6.4, 3.6]}}, "at_250_C": {"the inhibitor": "By r²SCAN+rVV10, on Cu(111) the inhibitor stays, and on HfO₂ it stays. On Cu(111) the layer's form lasts only if the H that it loses is carried off. On Cu(111) the layer may decompose far sooner than calculated, by a scission that wasn't searched. On HfO₂ one more molecule would still lower the free energy, by up to 0.8 eV, so a real layer may be denser, and may block better. The film's own surface is like HfO₂, so in this model further doses of the inhibitor would fare on the film as they do there.", "without the inhibitor": "By r²SCAN+rVV10, on Cu(111) the precursor is taken up by reacting (Hf(MeCp)₂Me(OMe) → C₁₄H₁₉HfO* + H*, by C–H scission), at about 10^-2 s⁻¹, or at very roughly 10^3 s⁻¹ if the product of another path (Hf(MeCp)₂Me(OMe) → Hf(MeCp)₂(OMe)* + Me*), which can fall back, is used up at once. On Cu(111) that holds only if the H that it loses doesn't return. On HfO₂ the precursor is taken up by reacting (O–H* + Hf(MeCp)₂Me(OMe) → O–Hf(MeCp)₂Me* + MeOH), at about 10^1 s⁻¹. On HfO₂ that reaction may have an easier way than the one that is given, so the rate may be too low. Its calculated uptake is left undecided between the two by all 3 methods."}}, "run_times": {"about": "Measured hours of all the calculations that this pair draws on, most of which other records share. A card is a GPU.", "programs": ["dft", "dft", "PET-MAD-S 1.6.0", "dft-python", "simple-dftd3 1.7"], "r²SCAN+rVV10": {"core_hours": 3830.4}, "rev-vdW-DF2": {"core_hours": 446.35}, "optB88-vdW": {"core_hours": 429.61}, "HSE06-D3(BJ)": {"core_hours": 101.81, "card_hours": 0.28}, "ωB97M-V": {"core_hours": 244.86, "card_hours": 0.71}, "searches, and other runs": {"core_hours": 1666.23, "card_hours": 0.39}}}